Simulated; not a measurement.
{"formula": "La(CO3)(OH)", "space_group": "P2_12_12_1", "property": "lattice thermal conductivity", "of": {"temperature_K": 300}, "method": {"name": "the phonons' Boltzmann equation with three-phonon, four-phonon and isotope scattering, and wave-like tunnelling between branches, on forces from r²SCAN", "program": "The DFT code, and phono3py 4.13, with our own scripts for the force constants, the four-phonon rates and the isotopes' scattering", "known_error": "In our test of r²SCAN near 300 K on 44 crystals that are bonded in three dimensions, it lay typically 13% above single crystals' measured values and 50% above polycrystals', and one in ten was off by a factor of 2. None of those was a metal or a magnet, or held hydrogen. Our first tests had four-phonon rates from the quartic constants alone. With this record's method, on r²SCAN's or r²SCAN+rVV10's forces from the DFT code, 68 crystals' conductivities near 300 K lay a median of 12% above their measured values, and missed them by a factor of 1.3 on average. Most of those have no molecular ion."}, "notes": ["The crystal is taken as perfectly ordered, and any mixing of its elements on one kind of site, as in a solid solution, would usually lower the conductivity, and greatly if their masses differ widely.", "The conductivity is a mean over directions, for the perfect lattice as it is at 0 K, whether or not that survives to this temperature.", "The force constants were fitted to the forces in 70 randomly displaced supercells, with Born charges found by perturbation theory with r²SCAN.", "The strongest bonds set the cubic forces' share, which says little of a loosely held atom.", "The carriers' medians are weighted by the heat that each mode carries, and that of the free path needn't be the product of the other two. These medians follow whichever modes still carry the heat, so more scattering can raise them.", "Branches are counted from the lowest at each wavevector.", "The phonons' mesh has 225 wavevectors, and a listed mode's share of the heat is that of all its equivalent wavevectors together. The modes nearest Γ also stand for the longer waves that the mesh misses, so their shares, and those of the lowest frequencies, depend on the mesh.", "Tunnelling between branches is in the conductivity, and is left out of the shares of the heat and of the medians.", "Hydrogen's zero-point motion is large, and its effect on the force constants is left out. In our test, r²SCAN gave LiH 1.5 times its measured conductivity, and NaH 3 times a pressed pellet's.", "An element's sites are numbered in the order in which the structure lists them.", "Wavevectors q are in the reciprocal axes of the conventional cell.", "The remaining notes are on the crystal's structure and ground state.", "The gap in r²SCAN is typically 20 to 30% too narrow, by our tests."], "structure": {"cell": {"a": 5.058, "b": 7.43, "c": 8.552}, "sites": [["La", "4a", -0.0001, 0.1047, 0.3311], ["H", "4a", 0.1351, 0.2529, 0.0246], ["C", "4a", 0.0022, 0.0542, 0.6813], ["O", "4a", -0.0003, 0.2888, 0.0992], ["O", "4a", 0.0006, 0.4571, 0.6953], ["O", "4a", 0.2157, 0.5988, 0.8856], ["O", "4a", 0.225, 0.0997, 0.6196]], "relaxed_in": "r²SCAN", "starting_structure": "a guess, made by putting other elements into another crystal's structure, and relaxing or resizing it with learned potentials"}, "values": {"conductivity_W_per_m_K": 2.0, "conductivity_by_axis_W_per_m_K": {"a": 2.5, "b": 2.0, "c": 1.4}, "isotopically_pure_conductivity_W_per_m_K": 2.0, "conductivity_in_100_nm_grains_W_per_m_K": 1.7, "conductivity_by_axis_within_one_100_nm_grain_W_per_m_K": {"a": 2.2, "b": 1.6, "c": 1.2}, "frequency_below_which_heat_is_carried_in_100_nm_grains_cm-1": {"50%": 59, "90%": 200}, "percent_of_heat_by_the_lowest_three_branches_in_100_nm_grains": 63, "lattice_thermal_diffusivity_mm2_per_s": 0.89, "isochoric_heat_capacity_MJ_per_m3_K": 2.25, "heat_carriers": {"median_free_path_nm": null, "median_speed_km_per_s": 2.5, "median_lifetime_ps": null, "percent_of_heat_capacity_that_carries_half_the_heat": null}, "frequency_below_which_heat_is_carried_cm-1": {"50%": 55, "90%": 181}, "percent_of_heat_by_frequency_cm-1": {"0 to 50": 44, "50 to 100": 38, "100 to 150": 6, "150 to 200": 3, "200 to 250": 2, "250 to 300": 1, "over 300": 5}, "percent_of_heat_by_branch": {"1": 22, "2": 25, "3": 23, "4": 4, "5": 5, "6": 2, "7 to 84": 19}, "modes_that_carry_the_most_heat": [{"branch": 3, "at": "q = (0, 1/5, 0)", "equivalent_wavevectors": 2, "frequency_cm-1": 45, "speed_km_per_s": 4.5, "lifetime_ps": null, "percent_of_heat": null}, {"branch": 3, "at": "q = (1/9, 0, 0)", "equivalent_wavevectors": 2, "frequency_cm-1": 46, "speed_km_per_s": 5.7, "lifetime_ps": null, "percent_of_heat": null}, {"branch": 2, "at": "q = (1/9, 1/5, 1/5)", "equivalent_wavevectors": 8, "frequency_cm-1": 43, "speed_km_per_s": 2.9, "lifetime_ps": null, "percent_of_heat": null}, {"branch": 3, "at": "q = (0, 1/5, 1/5)", "equivalent_wavevectors": 4, "frequency_cm-1": 55, "speed_km_per_s": 4.1, "lifetime_ps": null, "percent_of_heat": null}, {"branch": 3, "at": "q = (1/9, 1/5, 0)", "equivalent_wavevectors": 4, "frequency_cm-1": 61, "speed_km_per_s": 4.9, "lifetime_ps": null, "percent_of_heat": null}, {"branch": 2, "at": "q = (0, 0, 1/5)", "equivalent_wavevectors": 2, "frequency_cm-1": 21, "speed_km_per_s": 2.5, "lifetime_ps": null, "percent_of_heat": null}, {"branch": 3, "at": "q = (1/9, 0, 1/5)", "equivalent_wavevectors": 4, "frequency_cm-1": 54, "speed_km_per_s": 5.2, "lifetime_ps": null, "percent_of_heat": null}, {"branch": 2, "at": "q = (1/9, 1/5, 0)", "equivalent_wavevectors": 4, "frequency_cm-1": 37, "speed_km_per_s": 3.0, "lifetime_ps": null, "percent_of_heat": null}], "heat_capacity_weighted_anharmonic_linewidth_percent_of_frequency": 3.4, "cubic_forces_at_classical_thermal_displacements_percent_of_harmonic": 14, "four_phonon_percent_of_heat_carrying_phonons_scattering": 8, "tunnelling_percent_of_conductivity": 13}, "ground_state": {"method": "r²SCAN", "program": "dft", "energy_above_hull_meV_per_atom": 0, "magnetic_order": "none"}, "notes_on_the_results": {"notes": ["The isotopes' scattering is by Tamura's formula, with each atom's density of modes from our own sum over 11,904 wavevectors, in place of phono3py's widths.", "The four-phonon rates are our own sum of the golden rule. Beside the quartic constants, their amplitude has the cubic ones in second order, which cancel much of the quartic term where stiff bonds swing.", "Resonances, which the three-phonon rates already count, are subtracted from the four-phonon ones, and a rate that then falls below zero is set to zero.", "In a piezoelectric crystal single modes' lifetimes are sensitive to the dynamical quadrupoles, which are left out. So the listed modes have no lifetimes or shares of the heat, and only the speed is given for the carriers.", "The conductivity would be 9% higher without four-phonon scattering, and unchanged in the relaxation-time approximation.", "Our own correction for the longest sound waves, which phono3py's mesh samples poorly, gives 15% of the conductivity.", "The grains' walls are taken to scatter every phonon. The conductivity in grains includes 0.26 W/(m K) of tunnelling, which was calculated again with the walls' scattering added to the modes' widths. The values by axis within one grain include tunnelling.", "Tunnelling isn't calculated again for the mean values without four-phonon scattering and with one isotope of each element, but is held at 0.26 W/(m K).", "By the fitted force constants, the lowest optical mode at Γ is 67 cm⁻¹, moving the atoms mostly along b, with 69% of its kinetic energy on La and 26% on O (17% on O2); and the lowest mode of the waves that double the cell, at q = (0, 0, 1/2), is 46 cm⁻¹, with 67% of its kinetic energy on La and 27% on O. A mode can be low because its atoms are heavy, so these shares needn't show which atom is held most loosely.", "A separate calculation of its harmonic spectrum, by frozen waves, found no imaginary mode at its own wavevectors."]}, "run_times": {"this_property": ["Drawing of randomly displaced supercells: 4 s on 4 vCPUs (Intel Xeon).", "r²SCAN single point, 74 runs: from 8 s (84 atoms, 4 k-points) to 39 s (84 atoms, 2×2×2 k-mesh) on 16 vCPUs (Intel Xeon), summing to 24 min.", "r²SCAN DFPT permittivity and Born charges with their ground state (28 atoms, 45 k-points, further k-points of its own for the field's response): 37 s on 16 vCPUs (Intel Xeon).", "phono3py and our own script, phonon Boltzmann transport with three-phonon scattering and randomly sampled four-phonon processes, after a fit of force constants to given forces (28 atoms, 225 three-phonon q-points): 29 min on 16 vCPUs (AMD EPYC).", "Together these used 14 vCPU-hours."]}}